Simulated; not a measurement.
{"formula": "Ir3Ge7", "space_group": "Im-3m", "property": "Raman spectrum", "method": {"name": "harmonic modes at Γ, from force constants by perturbation theory in r²SCAN", "program": "The DFT code, with our own scripts for the modes and their symmetries", "known_error": "In our tests on 8 metals, half of 23 measured Raman lines were met within 2.1%, but three were 13 to 15% off."}, "notes": ["Only a few kinds of bond are examined in naming a mode's motion, so it may also stretch others.", "The lines' areas aren't calculated.", "The k-points can move a metal's low modes far: in our tests a denser mesh raised one by half in one metal, and made a large imaginary one real in another.", "The values leave out spin–orbit coupling."], "caution": "Some of these results are doubtful; see the notes after them.", "values": {"lines_allowed_by_symmetry": 9, "strongest_line_cm-1": null, "strongest_line_percent_of_area": null, "strongest_line_efficiency_1e-9_per_cm_per_sr": null, "total_efficiency_1e-9_per_cm_per_sr": null, "lines": [{"frequency_cm-1": 143, "symmetry": "T2g", "kinetic_energy_and_motion": "Ir 79%, Ge 21%"}, {"frequency_cm-1": 154, "symmetry": "Eg", "kinetic_energy_and_motion": "Ir 59%, Ge 41%"}, {"frequency_cm-1": 156, "symmetry": "T2g", "kinetic_energy_and_motion": "Ge 86%"}, {"frequency_cm-1": 195, "symmetry": "T2g", "kinetic_energy_and_motion": "Ge 98%"}, {"frequency_cm-1": 204, "symmetry": "A1g", "kinetic_energy_and_motion": "Ir 99%"}, {"frequency_cm-1": 234, "symmetry": "Eg", "kinetic_energy_and_motion": "Ge 59%, Ir 41%; stretches Ir–Ge"}, {"frequency_cm-1": 248, "symmetry": "T2g", "kinetic_energy_and_motion": "Ge 95%; stretches Ge–Ge"}, {"frequency_cm-1": 266, "symmetry": "Eg", "kinetic_energy_and_motion": "Ge 99%; stretches Ir–Ge"}, {"frequency_cm-1": 284, "symmetry": "A1g", "kinetic_energy_and_motion": "Ge 99%; stretches Ge–Ge"}], "optical_modes_by_where_symmetry_allows_them": {"Raman": "2A1g + 3Eg + 4T2g", "infrared": "5T1u", "neither Raman nor infrared": "A2g + A2u + Eu + 3T1g + 3T2u"}}, "structure": {"cell": {"a": 8.704}, "sites": [["Ir", "12e", 0.3398, 0, 0], ["Ge", "12d", 0.25, 0, 0.5], ["Ge", "16f", 0.1673, 0.1673, 0.1673]], "relaxed_in": "r²SCAN", "starting_structure": "a calculated one from the Materials Project"}, "ground_state": {"method": "r²SCAN", "program": "dft", "energy_above_hull_meV_per_atom": 10, "magnetic_order": "none"}, "notes_on_the_results": {"notes": ["In r²SCAN the crystal has no gap, so any laser would be in resonance.", "A separate calculation of its harmonic spectrum, by frozen waves, found no imaginary mode at its own wavevectors.", "The remaining notes are on the crystal's structure and ground state.", "Spin–orbit coupling takes the ground state's density of states at the Fermi level from 0.07 to 0.13 per eV per atom."]}, "run_times": {"this_property": ["r²SCAN DFPT Γ-point phonons with their ground state (20 atoms, 7×7×7 k-mesh): 39 min on 16 vCPUs (AMD EPYC)."]}}